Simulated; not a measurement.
{"material": "amorphous Hf₈₈La₁₂ oxide", "nominal_atomic_percent": {"Hf": 29.93, "La": 4.08, "O": 65.99}, "how_its_cells_were_made": "The learned potential PET-MAD-S 1.6 cooled 6 melts of about 100 atoms (starting temperature 4400 to 4500 K) at 96 to 99 K/ps, with its pressure corrected to DFT's, to 45% of their starting temperature, and then to 300 K in a few ps. VASP, in r²SCAN+rVV10 without spin, then relaxed each glass's atoms and volume at 0 K. Springs kept the hot anions from pairing. So fast a quench leaves more disorder than a real glass has, and the composition may really crystallise or unmix.", "cell": "Number 6 of 6. One cell's values scatter about the glass's.", "atoms_in_the_cell": {"Hf": 30, "La": 4, "O": 66}, "structure": {"method": "A learned potential's quench, last relaxed in r²SCAN+rVV10 by our DFT code.", "cubic_cell_side_angstrom": 10.856, "positions_angstrom": {"Hf": [[1.52, 7.81, 1.29], [9.61, 3.67, 6.66], [0.56, 5.39, 8.79], [3.12, 5.87, 3.14], [8.87, 4.18, 0.81], [3.33, 5.69, 6.39], [4.77, 1.05, 5.72], [9.28, 6.57, 4.4], [6.58, 6.28, 6.49], [4.42, 8.77, 6.03], [6.24, 7.28, 3.26], [8.46, 6.8, 8.79], [1.3, 3.99, 0.92], [7.64, 9.33, 6.69], [3.43, 2.43, 2.46], [1.47, 0.04, 7.4], [3.7, 9.76, 2.48], [8.85, 0.73, 8.77], [10.41, 9.08, 9.76], [6.72, 3.52, 8.18], [3.33, 3.06, 8.89], [8.68, 7.38, 1.21], [10.01, 2.98, 3.56], [9.65, 0.64, 5.55], [2.97, 7.94, 8.87], [3.21, 0.19, 10.28], [6.25, 1.52, 0.43], [2.02, 3.0, 5.43], [1.53, 8.74, 4.91], [7.28, 10.47, 3.32]], "La": [[6.07, 9.04, 10.23], [5.31, 5.41, 0.23], [0.47, 0.46, 1.68], [6.51, 3.57, 4.28]], "O": [[8.06, 0.44, 6.9], [3.19, 3.77, 7.02], [9.89, 4.72, 4.83], [8.21, 5.86, 10.68], [3.48, 7.66, 2.14], [9.5, 5.17, 8.05], [1.74, 7.21, 10.31], [2.53, 9.08, 6.83], [2.74, 1.18, 6.24], [4.48, 7.18, 7.31], [8.49, 9.9, 4.88], [3.71, 9.96, 4.58], [5.62, 10.25, 6.63], [8.51, 7.22, 6.32], [1.39, 9.6, 9.01], [5.13, 5.18, 5.7], [4.77, 10.65, 0.84], [7.28, 3.23, 10.69], [5.6, 2.33, 6.96], [5.72, 9.28, 2.96], [10.1, 0.17, 10.33], [0.15, 7.42, 4.78], [6.58, 7.3, 1.24], [3.94, 2.61, 4.44], [4.54, 1.74, 10.05], [4.99, 4.11, 9.19], [1.37, 5.93, 2.04], [2.31, 9.73, 0.71], [2.28, 1.29, 8.82], [6.19, 0.95, 4.26], [0.7, 3.98, 7.25], [10.48, 8.5, 0.97], [2.04, 6.42, 7.79], [0.51, 10.3, 5.61], [5.12, 5.63, 2.9], [6.17, 8.02, 5.29], [7.3, 5.92, 4.36], [6.83, 5.57, 8.43], [3.21, 7.29, 4.86], [2.76, 0.62, 2.71], [2.13, 2.08, 0.69], [5.35, 2.55, 1.93], [10.44, 7.22, 8.95], [6.89, 8.05, 8.07], [4.06, 9.73, 9.09], [10.64, 4.73, 10.62], [9.2, 9.51, 8.15], [1.39, 3.03, 3.24], [8.22, 8.08, 3.09], [7.48, 0.37, 1.56], [8.58, 2.69, 8.29], [0.14, 2.33, 5.38], [3.27, 4.37, 1.65], [8.62, 2.42, 5.15], [10.55, 0.99, 7.5], [10.43, 2.91, 1.46], [1.54, 9.16, 2.99], [8.41, 8.36, 10.29], [8.22, 3.51, 2.62], [9.38, 5.81, 2.23], [7.07, 0.44, 9.68], [7.5, 4.33, 6.46], [4.48, 7.24, 10.05], [2.14, 4.3, 9.86], [9.84, 0.91, 3.42], [2.36, 4.92, 4.78]]}}, "density": {"method": "The volume that VASP's r²SCAN+rVV10 gave after the learned potential's quench.", "known_error": "It was 4% from the measured density (root mean square) in 45 oxide glasses and dense films.", "g_per_cm3": 9.04}, "thermal_conductivity": {"method": "Calculated by the harmonic theory of Allen and Feldman, in r²SCAN+rVV10 without spin, by our plane-wave PAW DFT code. That relaxed the cell's atoms again at its volume, to 0.003 eV/Å, and found its force constants by perturbation theory, at 500 eV and Γ. They were interpolated to 4×4×4 wavevectors, with the long-ranged forces of the Born charges. A mode's diffusivity sums its couplings to the others by the heat flux, and we gave that sum's delta function a Gaussian's standard deviation of 1.1 meV, which is four spacings of the lower half of the modes. The modes have Bose–Einstein statistics, and the structure is frozen at every temperature. Anharmonicity, the long free paths of sound waves, any electrons' heat and a film's interfaces are left out.", "known_error": "It usually reads low, and it failed its check on films. For about 55 bulk oxide glasses at room temperature, it gave a median 0.8 of the measured value, and 0.65 to 1.1 for eight in ten. About a quarter of those were measured as diffusivities, which we multiplied by our own heat capacities. For 19 oxide and nitride films the median was 0.8 too, but that range was 0.5 to 1.6, and it predicted the changes between one laboratory's films no better than assuming none. In–Zn and In–Ga–Zn oxides read 0.45 to 0.75, and no oxide of Hf or Zr could be checked. Other temperatures are nearly unchecked, and the cold values can be much lower still, as Si₃N₄'s was at 100 K.", "at_300_k_w_per_m_k": 0.778, "along_x_y_and_z_at_300_k_w_per_m_k": [0.75, 0.775, 0.808], "by_temperature_w_per_m_k": {"100 K": 0.391, "150 K": 0.532, "200 K": 0.641, "250 K": 0.721, "300 K": 0.778, "400 K": 0.849, "500 K": 0.889, "600 K": 0.912}}, "dielectric_response": {"method": "Perturbation theory in r²SCAN+rVV10 by our DFT code, on a shifted 2×2×2 mesh, with the ions' part from the harmonic modes at Γ. One soft mode can dominate that part in a cell.", "known_error": "These weren't themselves checked against measurements. In 356 oxide cells both constants were a median 2% above those of a method in VASP, whose static constant erred by about 25% against measured oxides. That one was 1.6 to 1.8 times too high for five of nine films with much La or Zr, and only 0.4 to 0.6 of the four highest measured constants, those of Nb₂O₅, SrTa₂O₆, LaLuO₃ and a bismuth borate.", "electronic_dielectric_constant": 4.34, "static_dielectric_constant": 23.0, "mean_born_charges_e": {"Hf": 4.94, "La": 4.34, "O": -2.51}}, "run_times": ["r²SCAN+rVV10 relaxation, perturbation theory with a field and Allen–Feldman sums in our DFT code (100 atoms): 885 s on 16 vCPUs (AMD EPYC)."]}